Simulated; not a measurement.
{"formula": "AcPd3Au2", "space_group": "P6/mmm", "property": "relaxed structure and formation energy", "method": {"name": "r²SCAN", "program": "dft", "known_error": "On alloys and other crystals with few anions or none in our tests, it missed measured formation enthalpies by 0.05 eV per atom and volumes by 1.5% on average."}, "notes": ["A learned potential took the relaxation's first steps, and DFT finished it. No distortion of lower symmetry was looked for, except any that an order of spins or orbitals brings, so the crystal may be unstable against one.", "The values with spin–orbit coupling rest on a further run, with no atom moved. All the others leave it out.", "The hull is built from a list of measured and predicted phases of these elements, in the same method. Most of those were relaxed by a learned potential and then loosely by DFT, which in a few left the potential's cell as it was.", "In our tests the cohesive energies of 22 transition metals missed by 0.4 eV per atom on average, and a compound carries its elements' errors in proportion.", "The states at the Fermi level are averaged over about 0.1 eV.", "The formation energy is relative to fcc Ac, fcc Pd (ferromagnetic in r²SCAN, unlike the real metal; the moments lower that metal by about 10 meV per Pd atom) and fcc Au.", "Our list of phases has no other structure of this formula, so none was compared.", "Actinium has no stable isotope, so this crystal is radioactive."], "values": {"formation_energy_eV_per_atom": -0.688, "energy_above_hull_meV_per_atom": 0, "cohesive_energy_eV_per_atom": 4.47, "band_gap_eV": 0.0, "states_at_fermi_level_per_eV_per_atom": 0.36, "unenhanced_sommerfeld_coefficient_mJ_per_K2_per_mol_of_atoms": 0.84, "density_g_per_cm3": 12.96, "volume_Å3_per_atom": 20.08, "magnetic_order": "none", "formation_energy_with_spin_orbit_eV_per_atom": -0.696, "band_gap_with_spin_orbit_eV": 0.0, "states_at_fermi_level_with_spin_orbit_per_eV_per_atom": 0.34, "dimensions_of_bonding": 3, "is_polar": false, "nearest_neighbours_Å": {"Pd–Au": 2.75, "Ac–Au": 3.23}, "neighbours": {"Ac": "6 Au at 3.23 Å and 12 Pd at 3.57 Å", "Pd": "4 Au at 2.75 Å, 4 Pd at 2.80 Å and 4 Ac at 3.57 Å [icosahedron]", "Au": "6 Pd at 2.75 Å, 3 Ac at 3.23 Å and 3 Au at 3.23 Å"}, "lowest_mixture_of_other_formulas": [{"formula": "Ac2Pd5Au5", "space_group": "Pmmm", "share_of_atoms": 0.8, "formation_energy_eV_per_atom": -0.694, "structure_is_from": "OQMD"}, {"formula": "AcPd5", "space_group": "P6/mmm", "share_of_atoms": 0.2, "formation_energy_eV_per_atom": -0.606, "structure_is_by_analogy": true}], "energy_above_that_mixture_meV_per_atom": -12}, "structure": {"cell": {"a": 5.598, "c": 4.439}, "sites": [["Ac", "1a", 0, 0, 0], ["Pd", "3g", 0.5, 0, 0.5], ["Au", "2c", "1/3", "2/3", 0]], "relaxed_in": "r²SCAN", "before_relaxation": {"source": "a calculated one from the Alexandria database", "space_group": "P6/mmm", "cell": {"a": 5.626, "c": 4.499}, "sites": [["Ac", "1a", 0, 0, 0], ["Pd", "3g", 0.5, 0, 0.5], ["Au", "2c", "1/3", "2/3", 0]]}}, "notes_on_the_results": {"notes": ["The relaxed crystal is itself among the listed phases, one from Alexandria.", "No lower state came from starting with parallel spins."]}, "run_times": {"relaxation_and_ground_state": ["The learned potential PET-MAD, first guess at the structure, which DFT may not use (6 atoms): 12 s on 4 vCPUs (Intel Xeon).", "r²SCAN single point, 5 runs (6 atoms): from 17 s (392 k-points, light settings) to 52 s (392 k-points, spin-polarised, light settings) on 4 vCPUs (Intel Xeon), summing to 2.4 min.", "r²SCAN relaxation (6 atoms, 441 k-points, 5 steps): 59 s on 4 vCPUs (Intel Xeon).", "r²SCAN relaxation (6 atoms, 891 k-points, 4 steps): 16 s on 16 vCPUs (Intel Xeon).", "r²SCAN single point with band energies (6 atoms, 441 k-points, bands at 166 k-points): 34 s on 4 vCPUs (Intel Xeon).", "r²SCAN single point with density of states (6 atoms, 189 k-points, 1,512-point k-mesh for the density of states): 21 s on 4 vCPUs (Intel Xeon).", "r²SCAN+SOC single point with density of states (6 atoms, 189 k-points, 1,512-point k-mesh for the density of states): 83 s on 16 vCPUs (Intel Xeon).", "Together these used 44 vCPU-minutes."]}}